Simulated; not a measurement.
{"formula": "AgInSeS", "space_group": "I2_12_12_1", "property": "surface energy and band edges", "of": {"face": "(0 1 1)", "terminations": ["Ag, with Se at 0.57 Å beneath it as cut", "S, with In at 0.56 Å beneath it as cut"]}, "method": {"name": "r²SCAN+rVV10 on a slab, with HSE06 for the band edges that are marked so", "program": "dft", "known_error": "In our tests on ten faces, ionisation energies were on average 0.4 eV off in HSE06 and 0.8 in r²SCAN, and up to 1.1 and 1.7 too low (MgO), and seven faces' affinities 0.3 and 0.4 eV off on average, and up to 0.9 and 1.2; the surface energy is untested."}, "notes": ["The cut breaks 5.2 Ag–S (2.52 Å), 2.6 Ag–Se (2.67 Å) and 2.6 In–Se (2.58 Å) bonds per nm², for the two new faces together.", "The slab's two sides differ, so its energy and stress are their means, and any pair of numbers is in the order of the terminations.", "The slab is bare and stoichiometric. A learned potential (PET-OMat) chose its cut and starting positions, from which r²SCAN+rVV10 relaxed it, with its middle held. A reconstruction may have been missed.", "The remaining notes are on the crystal's structure and ground state.", "r²SCAN+rVV10 puts Cu's and Ag's filled d levels too high, so such a compound's gap is typically 0.6 to 1.1 eV too narrow, and can close."], "caution": "Some of these results are doubtful; see the notes after them.", "structure": {"cell": {"a": 5.875, "b": 6.081, "c": 11.544}, "sites": [["Ag", "4c", 0, 0.25, 0.1054], ["In", "4c", 0, 0.25, 0.6253], ["Se", "4a", 0.757, 0, 0.25], ["S", "4b", 0.25, 0.9792, 0]], "relaxed_in": "r²SCAN+rVV10", "starting_structure": "a calculated one from the Materials Project", "slab": {"atoms": 32, "thickness_A": 21.5, "surface_cell": {"a": 5.88, "b": 7.15, "gamma": 65.8}}}, "values": {"mean_surface_energy_J_per_m2": 0.5, "ionisation_energy_eV": [5.65, 5.88], "electron_affinity_eV": [5.03, 5.27], "ionisation_energy_hse06_eV": [6.02, 6.28], "electron_affinity_hse06_eV": [4.79, 5.04], "mean_tensile_surface_stress_averaged_over_directions_N_per_m": 0.1, "outer_atoms_move_out_from_slab_middle_A": [{"Ag": -0.9}, {"S": -0.15}]}, "ground_state": {"method": "r²SCAN+rVV10", "program": "dft", "energy_above_hull_meV_per_atom": 5, "magnetic_order": "none"}, "notes_on_the_results": {"notes": ["Relaxing moves Ag atoms by up to 1.3 Å, so the values are of a face that has rearranged, and may no longer end as it was cut."]}, "run_times": {"this_property": ["The learned potential PET-OMat, first guess at the structure, which DFT may not use (8 atoms): 13 s on 4 vCPUs (AMD EPYC).", "The learned potential PET-OMat, screening and relaxations of candidate slabs, 3 runs (at most 128 atoms): from 22 s (1 face) to 5.1 min (14 faces) on 16 vCPUs, summing to 6.2 min.", "r²SCAN+rVV10 single point, 12 runs (cell with vacuum): from 9 s (24 atoms, 9 k-points) to 43 s (40 atoms, 16 k-points) on 16 vCPUs, summing to 5.5 min.", "r²SCAN+rVV10 single point, 3 runs (8 atoms): from 24 s (128 k-points) to 34 s (140 k-points) on 4 vCPUs (AMD EPYC), summing to 86 s.", "r²SCAN+rVV10 relaxation in a fixed cell, 6 runs (16 k-points, cell with vacuum): from 23 s (24 atoms, 5 steps) to 58 s (32 atoms, 6 steps) on 16 vCPUs (AMD EPYC), summing to 4.4 min.", "r²SCAN+rVV10 single point with band energies, 3 runs (cell with vacuum): from 51 s (32 atoms, 20 k-points, bands at 20 k-points) to 74 s (40 atoms, 16 k-points, bands at 20 k-points) on 16 vCPUs (AMD EPYC), summing to 3.1 min.", "r²SCAN+rVV10 single point with band energies, 2 runs (8 atoms, bands at 1 k-point): 11 s (75 k-points) and 17 s (5×5×5 k-mesh) on 4 vCPUs (AMD EPYC).", "HSE06 single point with band energies (8 atoms, 75 k-points, bands at 1 k-point): 27 s on 16 vCPUs (AMD EPYC).", "HSE06 single point, 3 runs (24 atoms, 9 k-points, cell with vacuum): 48 to 91 s each on 16 vCPUs (AMD EPYC), summing to 3.3 min.", "Together these used 6.3 vCPU-hours.", "These runs were for 3 cuts of its faces together."]}}